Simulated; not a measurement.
{"material": "AlN with Y on 16.7% of the cation sites, as a (0001) film at -2% biaxial strain", "series": ["AlN with 8 X on cation sites, in a cell of 48 formula units, as a film at -2% strain: the element X changes", "AlN with n Y on cation sites, in a cell of 48 formula units, as a film at -2% strain: the number n changes", "AlN with 8 Y on cation sites, in a cell of 48 formula units, as a film: the strain changes", "Wurtzites with 8 Y on cation sites, in a cell of 48 formula units, as a film at -2% strain: the host changes"], "method": "Plane-wave PAW DFT in our DFT code, with static nuclei, in a neutral periodic cell of 48 formula units, Al40Y8N48. Structures were searched with the learned potential PET-MAD, which also proposed the steps, and relaxed on r²SCAN+rVV10's forces at the k-point (¼, ¼, ¼). Values in r²SCAN, PBEsol and LDA are each relaxed again in that functional, on its own lattice, and HSE06's are single points on the r²SCAN+rVV10 structures. Energies, gaps and charges are taken on four k-points that include Γ, after a search for lower electronic states, which also tries spin in the main method, and in the others if the gap is narrow. A gap is between the last filled and the first empty level there, a defect's included. The smooth cutoff is centred at 570 eV, or 510 eV in HSE06. The film is a bulk cell with no surfaces, whose plane is held at this strain from the same composition's stress-free wurtzite phase (positive is tensile). Its height is free. The cations are in one fixed quasi-random arrangement. Coordinations are Hoppe's effective ones, with their weighted bond lengths. The dopants' and vacancies' sites aren't searched again in the reversed state, so it can differ in energy. Uniform reversal is a climbing elastic band on which the columns of atoms along c are held in step. The atoms are otherwise free. A barrier is its top over the starting state. That top wasn't tested for a second unstable direction, so a lower way may lie beside it. The polarisation is half the charge that a reversal moves along c, by Berry phases. Those phases, and the images' and the reversed state's energies, are at (¼, ¼, ¼). The steepest slope is the field along c at which the band's own path would run downhill throughout. Nothing is relaxed in a field, so it only estimates the intrinsic coercive field. Real films switch by nuclei and moving walls, at lower fields. The free path holds no atoms, and its barrier depends on the cell's size. It was searched with PET-MAD, on which its way between the saddles rests. The other methods have only the saddle that is highest in the main one.", "known_errors": ["The checks against measurements give mean differences, for r²SCAN+rVV10 unless another method is named. Our marks were set beforehand. A value's is in brackets, and changes between compositions or stresses have to be within 50% of their size, with 80% going the right way.", "The polarisation, against the remanent one of AlScN, AlBN, AlYN, AlGdN, GaScN and ZnMgO films: 7% off on 15 values (mark 10%); the changes are 37% off; 6 of 6 go the right way. This met our marks.", "The steepest slope of a uniform reversal's energy against its polarisation, in stress-free cells, against alloy films' coercive fields: 4.0 times as large on 9 values (mark 50%). This missed our marks. In clamped AlScN it's 6 times. Films switch by nuclei and moving walls.", "That slope's relative changes, against those of coercive fields: the changes are 39% off; 12 of 14 go the right way. This met our marks.", "Barriers have no measured values. Other dopants weren't checked, nor the effects of vacancies.", "VASP's r²SCAN+rVV10 differs by 1% on 6 barriers (of 228 meV per formula unit on average).", "In undoped crystals, on 24 barriers (of 409 meV per formula unit on average), the differences from the RPA are 3% for r²SCAN+rVV10, 4% for r²SCAN, 8% for PBEsol, 4% for LDA and 2% for HSE06.", "The free path is searched twice, the second time harder, and the lower sound one is kept. ", "Our DFT code warns that the Berry phases' mesh is coarse, but 2×2×4 k-points changed 7 polarisations by 0.2% at most.", "Another quasi-random arrangement of the dopants changed 12 uniform barriers by 4% on average, and 19 meV per formula unit at most."], "starting_state": {"r²SCAN+rVV10": {"a_A": 3.159, "c_A": 5.156, "c_over_a": 1.632, "mean_u": 0.3793, "least_and_most_buckling_of_a_column_A": [0.26, 0.75], "volume_per_cation_site_A3": 22.29, "by_element": {"Al": {"coordination": 4.0, "bond_A": 1.891, "bader_charge_e": 2.49}, "Y": {"coordination": 4.0, "bond_A": 2.188, "bader_charge_e": 1.96}, "N": {"coordination": 3.7, "bond_A": 1.907, "bader_charge_e": -2.4}}, "mean_stress_in_the_plane_GPa": -7.6}, "gap_eV": {"r²SCAN+rVV10": 3.93, "HSE06": 4.7}}, "uniform_reversal": {"by the layered hexagonal structure": {"motion": "Each buckled layer flattens, and buckles the other way.", "barrier_meV_per_formula_unit": {"r²SCAN+rVV10": 535.0, "r²SCAN": 532.2, "PBEsol": 494.2, "LDA": 509.9, "HSE06": 524.9}, "polarisation_uC_per_cm2": {"r²SCAN+rVV10": 131.0, "r²SCAN": 130.7, "PBEsol": 130.2, "LDA": 132.3}, "steepest_slope_as_a_field_there_and_back_MV_per_cm": {"r²SCAN+rVV10": [43.8, 43.0], "r²SCAN": [43.9, 43.2], "PBEsol": [39.6, 38.9], "LDA": [41.1, 40.6]}, "reversed_state's_energy_meV_per_formula_unit": {"r²SCAN+rVV10": 7.5, "r²SCAN": 7.2, "PBEsol": 6.5, "LDA": 7.0}, "r²SCAN+rVV10": {"anions'_mean_travel_against_the_cations_A": 1.245, "effective_charge_of_an_anion_over_that_travel_e": -2.93, "images": {"charge_switched_uC_per_cm2": [0.0, 2.9, 12.4, 32.9, 61.0, 94.3, 131.5, 168.6, 201.9, 229.7, 249.9, 259.1, 262.1], "energy_meV_per_formula_unit": [0.0, 9.3, 52.8, 163.0, 328.4, 476.0, 535.1, 475.7, 328.7, 167.4, 59.8, 16.6, 7.5], "largest_force_left_eV_per_A": 0.07}}, "top": {"r²SCAN+rVV10": {"a_A": 3.159, "c_A": 4.893, "c_over_a": 1.549, "mean_u": 0.5004, "least_and_most_buckling_of_a_column_A": [-0.02, 0.01], "volume_per_cation_site_A3": 21.15, "by_element": {"Al": {"coordination": 3.3, "bond_A": 1.801, "bader_charge_e": 2.5}, "Y": {"coordination": 4.1, "bond_A": 2.156, "bader_charge_e": 1.96}, "N": {"coordination": 2.9, "bond_A": 1.812, "bader_charge_e": -2.41}}, "mean_stress_in_the_plane_GPa": -33.6}, "gap_eV": {"r²SCAN+rVV10": 3.02, "HSE06": 3.71}}}}, "lowest_free_path_found": {"search": "PET-MAD relaxed 10 paths, towards 1 reversed state. The one that was kept, by its r²SCAN+rVV10 top, began as the route by the layered hexagonal structure, taken by single columns. It has 21 high summits in PET-MAD, of which r²SCAN+rVV10 refined 1.", "barrier_meV_per_formula_unit": {"r²SCAN+rVV10": 64.7, "r²SCAN": 60.5, "PBEsol": 64.2, "LDA": 67.5, "HSE06": 60.4}, "r²SCAN+rVV10": {"barrier_eV_per_cell": 3.11, "barrier_over_the_lowest_uniform_one": 0.12, "columns_at_the_top": {"under a fifth of the way": 4, "on their way": 1, "over four fifths of the way": 19}}, "top": {"r²SCAN+rVV10": {"a_A": 3.159, "c_A": 5.267, "c_over_a": 1.667, "mean_u": 0.5767, "least_and_most_buckling_of_a_column_A": [-0.81, 0.76], "volume_per_cation_site_A3": 22.77, "by_element": {"Al": {"coordination": 3.9, "bond_A": 1.884, "bader_charge_e": 2.49}, "Y": {"coordination": 4.0, "bond_A": 2.196, "bader_charge_e": 1.97}, "N": {"coordination": 3.6, "bond_A": 1.901, "bader_charge_e": -2.41}}, "mean_stress_in_the_plane_GPa": -7.4}, "gap_eV": {"r²SCAN+rVV10": 3.45, "HSE06": 4.17}}}, "changes": {"from": "AlN with Y on 16.7% of the cation sites, as a (0001) film at 0% biaxial strain", "the barrier to uniform reversal by the layered hexagonal structure, in meV per formula unit": {"r²SCAN+rVV10": 135.8, "r²SCAN": 130.1, "PBEsol": 138.9, "LDA": 145.6, "HSE06": 134.2, "methods_agree_on_the_sign": "yes"}, "the barrier on the lowest free path found, in meV per formula unit": {"r²SCAN+rVV10": 4.0, "r²SCAN": 4.1, "PBEsol": 2.9, "LDA": 3.2, "HSE06": 4.3, "methods_agree_on_the_sign": "yes"}, "the polarisation that reverses by the layered hexagonal structure, in μC/cm²": {"r²SCAN+rVV10": 10.8, "r²SCAN": 10.6, "PBEsol": 11.2, "LDA": 11.6, "methods_agree_on_the_sign": "yes"}}, "r²SCAN+rVV10_structure_at_the_top_by_the_layered_hexagonal_structure": {"cell_A": [[9.478, 0.0, 0.0], [0.0, 10.945, 0.0], [0.0, 0.0, 9.786]], "fractional_positions": {"Al": "0.9937 0.0066 0.9480; 0.1609 0.2412 0.9614; 0.9985 0.1632 0.2250; 0.1786 0.4105 0.1748; 0.9925 0.9976 0.4950; 0.1506 0.2484 0.4743; 0.9901 0.1695 0.7196; 0.1664 0.4025 0.7481; 0.0079 0.4991 0.9402; 0.1559 0.7623 0.9636; 0.0033 0.6803 0.1872; 0.1610 0.9363 0.1802; 0.9981 0.5051 0.5121; 0.1493 0.7494 0.4628; 0.9881 0.6706 0.7522; 0.1584 0.9272 0.7497; 0.3338 0.0078 0.9652; 0.5034 0.2525 0.9801; 0.3284 0.1786 0.2059; 0.5203 0.3980 0.2167; 0.5067 0.2436 0.4576; 0.3282 0.1626 0.7279; 0.3423 0.4934 0.9616; 0.4890 0.7466 0.9572; 0.4927 0.9304 0.2238; 0.4970 0.7504 0.4832; 0.4999 0.9215 0.7136; 0.8341 0.2577 0.9771; 0.6739 0.1577 0.2478; 0.6695 0.9934 0.4752; 0.8350 0.2512 0.4768; 0.6712 0.1575 0.6966; 0.8419 0.4172 0.7222; 0.6776 0.5002 0.9754; 0.8289 0.7467 0.9662; 0.8438 0.9186 0.2444; 0.6775 0.5036 0.4707; 0.8356 0.7463 0.4824; 0.6719 0.6726 0.7237; 0.8341 0.9133 0.7042", "Y": "0.3199 0.0063 0.4654; 0.5237 0.4036 0.7180; 0.3061 0.6573 0.2135; 0.3246 0.4750 0.4557; 0.3148 0.6690 0.7132; 0.6700 0.9988 0.9725; 0.8754 0.4256 0.2385; 0.6584 0.6754 0.2212", "N": "0.9986 0.0060 0.2215; 0.1538 0.2490 0.1908; 0.9968 0.1599 0.4916; 0.1245 0.4017 0.4658; 0.9917 0.0046 0.7218; 0.1614 0.2393 0.7448; 0.9882 0.1692 0.9536; 0.1726 0.4116 0.9588; 0.0661 0.5325 0.2166; 0.1456 0.7790 0.1628; 0.9973 0.6618 0.4822; 0.1380 0.9051 0.4708; 0.0094 0.5001 0.7362; 0.1349 0.7689 0.7643; 0.9893 0.6615 0.9576; 0.1648 0.9383 0.9604; 0.3282 0.0131 0.2149; 0.5078 0.2351 0.2284; 0.3257 0.2034 0.4557; 0.5358 0.4034 0.4711; 0.3258 0.9988 0.7164; 0.4997 0.2149 0.7078; 0.3374 0.1723 0.9778; 0.5081 0.4153 0.9609; 0.3509 0.4615 0.2112; 0.4746 0.7747 0.2284; 0.3212 0.6789 0.4690; 0.5120 0.9122 0.4889; 0.3225 0.4778 0.7083; 0.5131 0.7560 0.7124; 0.3250 0.6588 0.9622; 0.4755 0.9070 0.9492; 0.6699 0.9930 0.2261; 0.8365 0.2365 0.2532; 0.6707 0.1576 0.4692; 0.8371 0.4217 0.4851; 0.6728 0.9963 0.7217; 0.8256 0.2547 0.7005; 0.6708 0.1887 0.9752; 0.8496 0.4184 0.9757; 0.6711 0.4856 0.1909; 0.8542 0.7572 0.2465; 0.6631 0.6652 0.4705; 0.8318 0.9138 0.4788; 0.7016 0.5172 0.7548; 0.8328 0.7512 0.7021; 0.6604 0.6729 0.9741; 0.8585 0.9016 0.9702"}}, "run_times": ["one route's r²SCAN+rVV10 relaxations and elastic bands in our DFT code, with starts and steps from PET-MAD (96 atoms): 1,824 s on 8 vCPUs (Intel Xeon).", "a search for paths with PET-MAD, and its r²SCAN+rVV10 saddles in our DFT code, 2 runs (96 atoms): 2,089 to 4,387 s each on 16 vCPUs (AMD EPYC).", "r²SCAN+rVV10 single points in our DFT code, with a search for lower electronic states and Bader charges (96 atoms): 718 s on 8 vCPUs (Intel Xeon).", "the phases, bands and saddle relaxed again in r²SCAN, in our DFT code, with steps from PET-MAD (96 atoms): 1,525 s on 8 vCPUs (Intel Xeon).", "r²SCAN single points in our DFT code, with a search for lower electronic states (96 atoms): 222 s on 8 vCPUs (Intel Xeon).", "the phases, bands and saddle relaxed again in PBEsol, in our DFT code, with steps from PET-MAD (96 atoms): 510 s on 8 vCPUs (Intel Xeon).", "PBEsol single points in our DFT code, with a search for lower electronic states (96 atoms): 132 s on 8 vCPUs (Intel Xeon).", "the phases, bands and saddle relaxed again in LDA, in our DFT code, with steps from PET-MAD (96 atoms): 761 s on 8 vCPUs (Intel Xeon).", "LDA single points in our DFT code, with a search for lower electronic states (96 atoms): 60 s on 8 vCPUs (Intel Xeon).", "HSE06 single points in our DFT code, with a search for lower electronic states (96 atoms): 23 s on one H100.", "r²SCAN+rVV10 single points in our DFT code, with a search for lower electronic states and Berry phases (96 atoms): 787 s on 8 vCPUs (Intel Xeon).", "r²SCAN single points in our DFT code, with a search for lower electronic states and Berry phases (96 atoms): 584 s on 8 vCPUs (AMD EPYC).", "PBEsol single points in our DFT code, with a search for lower electronic states and Berry phases (96 atoms): 134 s on 8 vCPUs (AMD EPYC).", "LDA single points in our DFT code, with a search for lower electronic states and Berry phases (96 atoms): 248 s on 8 vCPUs (Intel Xeon)."]}